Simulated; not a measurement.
{"formula": "Pd2HfAl", "space_group": "Fm-3m", "property": "surface energy and work function", "of": {"face": "(1 1 1)", "terminations": ["Al, with Pd at 0.92 Å beneath it as cut", "Pd, with Hf at 0.92 Å beneath it as cut"]}, "method": {"name": "r²SCAN on a slab", "program": "dft", "known_error": "In our r²SCAN tests, work functions were 0.2 eV too low on average and up to 0.7 (37 faces of 16 crystals), and five elements' mean surface energies within 21% of measurement; compounds' are untested."}, "notes": ["The surface stress is rough: in our test on one face of a metal, it went from 0.8 to 1.9 N/m with the mesh and the thickness.", "The cut breaks 22.7 Pd–Al (2.77 Å), 17.0 Hf–Al (3.19 Å), 17.0 Pd–Pd (3.19 Å) and 11.3 Pd–Hf (2.77 Å) bonds per nm², for the two new faces together.", "The slab's two sides differ, so its energy and stress are their means, and any pair of numbers is in the order of the terminations.", "The slab is bare and stoichiometric. A learned potential (PET-OMat) chose its cut and starting positions, from which r²SCAN relaxed it, with its middle held. A reconstruction may have been missed, and no other thickness was tried.", "The values leave out spin–orbit coupling."], "values": {"mean_surface_energy_J_per_m2": 1.86, "work_function_eV": [4.3, 4.19], "mean_tensile_surface_stress_averaged_over_directions_N_per_m": 0.1, "outer_atoms_move_out_from_slab_middle_A": [{"Al": -0.28}, {"Pd": -0.33}]}, "structure": {"cell": {"a": 6.386}, "sites": [["Pd", "8c", 0.25, 0.25, 0.25], ["Hf", "4a", 0, 0, 0], ["Al", "4b", 0.5, 0.5, 0.5]], "relaxed_in": "r²SCAN", "starting_structure": "a calculated one from the Materials Project", "slab": {"atoms": 16, "thickness_A": 14.7, "surface_cell": {"a": 4.52, "b": 4.52, "gamma": 120.0}}}, "ground_state": {"method": "r²SCAN", "program": "dft", "energy_above_hull_meV_per_atom": 0, "magnetic_order": "none"}, "notes_on_the_results": {"notes": ["Another cut of this face gives 1.73 J/m²."]}, "run_times": {"this_property": ["The learned potential PET-OMat, first guess at the structure, which DFT may not use (4 atoms): 17 s on 4 vCPUs (Intel Xeon).", "The learned potential PET-OMat, screening and relaxations of candidate slabs, 3 runs (at most 112 atoms): from 33 s (1 face) to 99 s (8 faces) on 16 vCPUs, summing to 2.9 min.", "r²SCAN relaxation in a fixed cell, 5 runs (cell with vacuum): from 17 s (16 atoms, 64 k-points, 6 steps) to 49 s (32 atoms, 40 k-points, 6 steps) on 16 vCPUs (AMD EPYC), summing to 2.5 min.", "r²SCAN single point, 4 runs (cell with vacuum): from 23 s (20 atoms, 144 k-points) to 40 s (32 atoms, 84 k-points) on 16 vCPUs (AMD EPYC), summing to 2.0 min.", "r²SCAN single point, 5 runs: from 26 s (4 atoms, 2,592 k-points) to 85 s (8 atoms, 1,512 k-points) on 4 vCPUs (AMD EPYC), summing to 3.8 min.", "Together these used 2.3 vCPU-hours.", "These runs were for 5 cuts of its faces together."]}}